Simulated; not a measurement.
{"formula": "TiNb3Ir4", "space_group": "P4/mmm", "property": "electron–phonon coupling and superconductivity", "method": {"name": "An attempt at harmonic phonons and their coupling to the electrons by linear response in r²SCAN, without spin–orbit coupling", "program": "dft", "known_error": "In our tests, several metals that have been made had an imaginary phonon in PBEsol, and of the 48 that didn't, three had one in r²SCAN."}, "values": {"electron_phonon_coupling_lambda": null, "superconducting_temperature_K": null}, "structure": {"cell": {"a": 2.889, "c": 14.958}, "sites": [["Ti", "1a", 0, 0, 0], ["Nb", "1b", 0, 0, 0.5], ["Nb", "2g", 0, 0, 0.2437], ["Ir", "2h", 0.5, 0.5, 0.1104], ["Ir", "2h", 0.5, 0.5, 0.3723]], "relaxed_in": "r²SCAN", "starting_structure": "a calculated one from the Alexandria database"}, "ground_state": {"method": "r²SCAN", "program": "dft", "energy_above_hull_meV_per_atom": 5, "magnetic_order": "none"}, "notes_on_the_results": {"notes": ["No value is given. In r²SCAN it has an imaginary harmonic phonon, of 6.1i meV at q = (0.25, 0, 0) in the reciprocal axes of the cell that is given. The crystal may distort, or be held by its atoms' own motion, or the functional may be wrong. In that phonon, Nb has 71% of the atoms' mean square displacement and Ir 28%. That displacement is 72% in the plane of a and b and 28% along c. Of the mean square motion between Nb and its nearest neighbours (Ir and Nb), 35% is along the bonds and the rest across them. Spin–orbit coupling is left out, which may matter with Ir."]}, "run_times": {"this_property": ["r²SCAN single point, 2 runs (8 atoms): 8 s (64 k-points) and 26 s (676 k-points) on 4 vCPUs (Intel Xeon).", "r²SCAN relaxation (8 atoms, 324 k-points, 5 steps): 27 s on 4 vCPUs (Intel Xeon).", "r²SCAN relaxation (8 atoms, 676 k-points, 5 steps): 8 s on 16 vCPUs (Intel Xeon).", "r²SCAN DFPT electron–phonon coupling with its ground state, Boltzmann resistivity and Eliashberg equations, stopped early after an imaginary phonon (8 atoms, 432 k-points, 16-point q-mesh): 4.6 min on 60 vCPUs (Intel Xeon).", "Together these used 4.7 vCPU-hours."]}}